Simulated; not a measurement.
{"formula": "CrTh3N6", "space_group": "Cmc2_1", "property": "band gap", "method": {"name": "HSE06, without phonons or spin–orbit coupling, but for the values that name the coupling", "program": "dft", "known_error": "In our tests on eight compounds of Cr, Fe, Co or Ni without moments, HSE06's gap was always wider than the measured one, by 0.5 to 2.3 eV, about as much as it lay above plain r²SCAN's."}, "notes": ["HSE06's band edges were sought on its k-mesh, at points where the ground state's bands lie at or near their edges, and where its own levels pointed to a narrower gap. So a place that symmetry doesn't fix is usually taken from those bands, and is only rough.", "The change that spin–orbit coupling makes to the gap is from HSE06 made self-consistent with it.", "Coordinates of k are in the reciprocal axes of the conventional cell."], "structure": {"cell": {"a": 9.318, "b": 11.832, "c": 5.622}, "sites": [["Cr", "4a", 0, 0.1943, 0], ["Th", "4a", 0, 0.3962, 0.422], ["Th", "8b", 0.1996, 0.1061, 0.4465], ["N", "4a", 0, 0.0578, 0.1104], ["N", "4a", 0, 0.2077, 0.689], ["N", "8b", 0.1449, 0.2563, 0.1438], ["N", "8b", 0.1594, 0.4929, 0.6889]], "relaxed_in": "r²SCAN", "starting_structure": "a calculated one from the Alexandria database"}, "values": {"band_gap_eV": 2.57, "gap_type": "indirect", "valence_top_at": "near k = (0.79, 0, 0)", "conduction_bottom_at": "near k = (0.51, 0, 0.4)", "least_direct_gap_eV": 2.65, "least_direct_gap_at": "near k = (0.79, 0, 0)", "band_gap_with_spin_orbit_eV": 2.51, "least_direct_gap_with_spin_orbit_eV": 2.59}, "ground_state": {"method": "r²SCAN", "program": "dft", "energy_above_hull_meV_per_atom": 0, "band_gap_eV": 1.82, "band_gap_with_spin_orbit_eV": 1.78, "magnetic_order": "none"}, "run_times": {"this_property": ["HSE06 single point with band energies, 2 runs (20 atoms): 23 s (3×3×3 k-mesh, bands at 3 k-points) and 27 s (36 k-points, bands at 9 k-points) on 16 vCPUs (AMD EPYC).", "HSE06+SOC single point with band energies (20 atoms, 3×3×3 k-mesh, bands at 3 k-points): 1.9 min on 32 vCPUs (AMD EPYC).", "Together these used 73 vCPU-minutes."]}}